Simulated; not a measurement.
{"material": "amorphous Zr₂Al₂O₇", "defect": "Ge in place of Al", "method": "These results are calculated by density functional theory, in the hybrid HSE06 unless a key names another functional. The film is modelled by 6 periodic cells, with no surface, which were chosen from 8 for a low energy and a wide gap. First the learned potential PET-MAD-S 1.6 quenched them from the melt at about 60 K/ps, with springs to keep hot anions from pairing. r²SCAN then aged each by keeping whichever of over 100 local disturbances lowered it, and r²SCAN+rVV10 relaxed it to zero stress. Plain r²SCAN then relaxed its atoms once more. Each site is a random Al atom of a cell. The film only relaxes about the defect, and isn't melted or annealed with it, so an impurity that was there during growth may be bonded otherwise. Our plane-wave PAW DFT code relaxed each charge at fixed volume and spin, first in r²SCAN (500 eV) from distorted starts and from the neighbouring charges' structures, and then in HSE06 (450 eV) from the best of those, at Γ. Spin–orbit coupling and zero-point motion are left out. Charged cells have Kumagai and Oba's correction, and vertical levels that of Gake et al., both in our own code, with the film's dielectric constants from perturbation theory in r²SCAN, at Γ in one to three of its cells.", "known_error": "In our tests, mostly on vacancies, H and main-group guests in oxides and nitrides, a site's thermodynamic level in HSE06 moved by 0.05 eV in VASP at the same structures (root mean square), by 0.2 in a cell four times as large, and by 0.2 with 60% more starts, which moved a mean of six sites by 0.1. Most hardly moved, and a few by 1 eV or more. Those starts moved HSE06's vertical levels by 0.4 eV, and formation energies in both HSE06 and r²SCAN by 0.2, apart from two sites in Si₃N₄. Where we compared them, HSE06's gaps of such cells lay from about 1.5 eV under measured ones (SiO₂ and AlN) to about 1 over (Nb₂O₅), so whether a level near an edge is in a real film's gap isn't settled.", "check_against_measurements": "In HSE06, eleven vertical levels in amorphous oxides were 0.9 eV from measured absorption, photoemission and detrapping energies (root mean square), which misses our bar of 0.6, though an absorption also has the attraction that these leave out. The error in a change was 1.2 eV, against 2.1 for predicting none. HSE06's thermodynamic levels in two silicate glasses failed against redox potentials in melts: under 80% of pairs were in order, and changes were worse than predicting none. A melt compensates each charge and these cells don't, and the errors follow the defect's charge, by about 1 eV for each unit.", "definitions": "A level is the Fermi level at which two relaxed charges are equal in energy, whatever barrier lies between them. A vertical level keeps the atoms of its first charge, and has no attraction between electron and hole. Each method's edges are its own highest filled and lowest empty levels of the same cell with nothing added. They can be tail states, and they and the film's own traps can lie on the miscoordinated atoms that a fast quench leaves. U is the level at which a charge gains an electron less that at which it loses one. It is given only at sites where every carrier is on or beside the defect, and the spin on the Ge changes in both steps with no bond between anions made or broken, so its mean needn't be the difference of the mean levels. A carrier counts as spread if under about half of it lies in a sphere of 15 atoms' volume. So small a cell can't hold a shallow, hydrogen-like state. A state with no unpaired electron is spin-restricted. Each method has its own state of each charge, which is the lowest that it found, except that one with a spread carrier has to be 0.7 eV lower to count, and one with a carrier trapped elsewhere 0.5 eV. Charges that weren't tried can be lower, as the film itself can trap further carriers. A bond is any contact within 0.45 Å of the covalent radii's sum that no third atom bridges at over 80°. Formation energies have the Fermi level at the method's own valence edge, and exchange atoms with Ge and fcc Al. They leave out what the glass itself gained, where undoing the defect shows a gain. If the Ge held all the change, its formal valence would be the charge plus 3.", "charges_tried": ["+1", "0", "−1"], "sites": 6, "levels": [{"charges": "+1/0", "above_valence_edge_in_hse06_ev": {"mean": 4.62, "standard_deviation": 0.23, "sites": 6}, "below_conduction_edge_in_hse06_ev": {"mean": 0.65, "standard_deviation": 0.28, "sites": 6}, "above_valence_edge_by_site_in_hse06_ev": [5.0, 4.67, 4.51, 4.52, 4.7, 4.33], "above_valence_edge_in_r2scan_ev": {"mean": 3.72, "standard_deviation": 0.21, "sites": 6}}, {"charges": "0/−1", "above_valence_edge_in_hse06_ev": {"mean": 3.19, "standard_deviation": 0.33, "sites": 6}, "below_conduction_edge_in_hse06_ev": {"mean": 2.08, "standard_deviation": 0.42, "sites": 6}, "above_valence_edge_by_site_in_hse06_ev": [3.55, 3.11, 3.62, 3.02, 3.1, 2.75], "above_valence_edge_in_r2scan_ev": {"mean": 2.4, "standard_deviation": 0.35, "sites": 6}}, {"charges": "+1/−1", "above_valence_edge_in_hse06_ev": {"mean": 3.91, "standard_deviation": 0.25, "sites": 6}, "below_conduction_edge_in_hse06_ev": {"mean": 1.36, "standard_deviation": 0.33, "sites": 6}, "above_valence_edge_by_site_in_hse06_ev": [4.28, 3.89, 4.07, 3.77, 3.9, 3.54], "above_valence_edge_in_r2scan_ev": {"mean": 3.06, "standard_deviation": 0.25, "sites": 6}}], "vertical_levels": [{"from_charge": "0", "to_charge": "+1", "above_valence_edge_in_hse06_ev": {"mean": 2.29, "standard_deviation": 0.38, "sites": 6}, "below_conduction_edge_in_hse06_ev": {"mean": 2.99, "standard_deviation": 0.45, "sites": 6}, "above_valence_edge_by_site_in_hse06_ev": [2.84, 2.02, 2.52, 1.95, 2.46, 1.93]}, {"from_charge": "0", "to_charge": "−1", "above_valence_edge_in_hse06_ev": {"mean": 5.1, "standard_deviation": 0.21, "sites": 5}, "below_conduction_edge_in_hse06_ev": {"mean": 0.24, "standard_deviation": 0.24, "sites": 5}, "above_valence_edge_by_site_in_hse06_ev": [5.37, 4.81, 5.09, 5.01, null, 5.2], "notes_on_hse06": ["At 1 of the 6 sites it lies within the conduction band.", "At 1 of the 6 sites there is no value, as a carrier lay away from the defect, the orbital nearest the gap wasn't the defect's, the changed state wasn't found on it, or a calculation failed. The mean leaves such sites out."]}, {"from_charge": "−1", "to_charge": "0", "above_valence_edge_in_hse06_ev": {"mean": 1.35, "standard_deviation": 0.44, "sites": 6}, "below_conduction_edge_in_hse06_ev": {"mean": 3.92, "standard_deviation": 0.51, "sites": 6}, "above_valence_edge_by_site_in_hse06_ev": [1.54, 1.56, 1.87, 0.65, 1.47, 1.01]}], "u_by_charge_in_hse06_ev": {"0": {"mean": -1.43, "standard_deviation": 0.27, "sites": 6}}, "states_in_hse06": [{"charge": "+1", "sites_where_it_is_the_lowest_of_the_charges_tried_somewhere_in_the_gap": 6, "sites_by_unpaired_electrons": {"0": 6}, "bonds_of_the_added_Ge": {"O": {"mean_number": 4.5, "mean_length_angstrom": 1.79}}, "formation_energy_in_r2scan_ev": {"mean": 2.05, "standard_deviation": 0.21, "sites": 6}}, {"charge": "0", "sites_by_where_its_carriers_lie": {"on or beside the defect": 6}, "sites_where_it_is_the_lowest_of_the_charges_tried_somewhere_in_the_gap": 0, "sites_by_unpaired_electrons": {"1": 6}, "sites_by_element_with_most_spin": {"Ge": 6}, "spin_on_the_added_Ge_where_the_state_has_unpaired_electrons": {"mean": 0.41, "standard_deviation": 0.03, "sites": 6}, "bonds_of_the_added_Ge": {"O": {"mean_number": 4.2, "mean_length_angstrom": 1.89}}, "formation_energy_in_r2scan_ev": {"mean": 5.77, "standard_deviation": 0.31, "sites": 6}}, {"charge": "−1", "sites_by_where_its_carriers_lie": {"on or beside the defect": 6}, "sites_where_it_is_the_lowest_of_the_charges_tried_somewhere_in_the_gap": 6, "sites_by_unpaired_electrons": {"0": 6}, "bonds_of_the_added_Ge": {"O": {"mean_number": 3.3, "mean_length_angstrom": 1.92}, "Zr": {"mean_number": 0.2, "mean_length_angstrom": 3.0}, "Al": {"mean_number": 0.2, "mean_length_angstrom": 2.57}}, "formation_energy_in_r2scan_ev": {"mean": 8.16, "standard_deviation": 0.6, "sites": 6}}], "film": {"cells": 6, "atoms_in_a_cell": {"Al": 20, "O": 70, "Zr": 20}, "atoms_of_all_its_cells_by_number_of_bonds_in_r2scan": {"Al": {"4": 47, "5": 56, "6": 17}, "O": {"2": 7, "3": 295, "4": 111, "5": 7}, "Zr": {"5": 6, "6": 38, "7": 58, "8": 18}}, "density_in_r2scan_rvv10_g_per_cm3": 4.6, "static_dielectric_constant_in_r2scan": 15.85, "electronic_dielectric_constant_in_r2scan": 3.96, "gap_in_hse06_ev": 5.27, "gap_in_r2scan_ev": 4.08, "cells_found_to_trap_one_hole_stably_with_nothing_added_in_hse06": "6 of 6", "level_of_that_hole_above_valence_edge_in_hse06_ev": {"mean": 0.92, "standard_deviation": 0.11, "sites": 6}, "cells_found_to_trap_one_electron_stably_with_nothing_added_in_hse06": "6 of 6", "level_of_that_electron_above_valence_edge_in_hse06_ev": {"mean": 4.69, "standard_deviation": 0.18, "sites": 6}}, "run_times": ["a batch of r²SCAN relaxations in our DFT code, 78 runs (110 atoms): 10 to 716 s each on 16 vCPUs (AMD EPYC, Intel Xeon).", "a batch of HSE06 relaxations in our DFT code, 30 runs (110 atoms): 34 to 328 s each on 16 vCPUs (AMD EPYC, Intel Xeon).", "a batch of HSE06 single points in our DFT code, 6 runs (110 atoms): 122 to 171 s each on 16 vCPUs (AMD EPYC)."]}